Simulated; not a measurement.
{"formula": "SrZn2MnF8", "space_group": "I-4", "property": "electric field gradients and quadrupole couplings", "method": {"name": "r²SCAN+U (U = 1.7 eV on Mn)", "program": "dft", "known_error": "In our tests on 74 crystals, none a known magnet or with a U, 83 quadrupole couplings lay typically 10% from the measured ones, but small ones can be far off, and in four salts with nearly degenerate d orbitals Fe's Mössbauer splittings were mostly 1.6 to 3 times too large."}, "notes": ["The gradients are for atoms at rest. Vzz is the tensor's principal value of largest size. A coupling is the size of eQVzz/h, for the isotope's tabulated quadrupole moment Q (Stone, IAEA, INDC(NDS)-0833, 2021). A site's number counts its element's sites in the structure's order.", "The gradients are those of the magnetic state, whose order, uneven filling of the orbitals or slight distortion can give a site a gradient or an asymmetry that the structure's symmetry forbids. Where it makes a site's atoms differ, the largest is given. An NQR line leaves out the hyperfine field of that order, which would split it.", "The remaining notes are on the crystal's structure and ground state.", "In our tests on five chlorides and bromides, the gap in r²SCAN with a U was up to 1.5 eV too narrow. We have tested no fluoride, whose gap may be several eV too narrow.", "r²SCAN+U can choose the wrong magnetic order, or give one to a crystal that really has none."], "caution": "The crystal's structure or ground state is in some doubt; see the notes after the results.", "values": {"sites": {"Sr": {"Vzz_1e21_V_per_m2": -2.14, "asymmetry": 0.0, "isotope": "87Sr", "quadrupole_coupling_size_MHz": 15.8, "highest_NQR_line_MHz": 2.63}, "Zn1": {"Vzz_1e21_V_per_m2": 1.45, "asymmetry": 0.0, "isotope": "67Zn", "quadrupole_coupling_size_MHz": 4.28, "highest_NQR_line_MHz": 1.28}, "Zn2": {"Vzz_1e21_V_per_m2": 5.51, "asymmetry": 0.0, "isotope": "67Zn", "quadrupole_coupling_size_MHz": 16.3, "highest_NQR_line_MHz": 4.88}, "Mn": {"Vzz_1e21_V_per_m2": 0.051, "asymmetry": 0.0, "Vzz_axis": "along c", "isotope": "55Mn", "quadrupole_coupling_size_MHz": 0.406, "highest_NQR_line_MHz": 0.122}, "F1": {"Vzz_1e21_V_per_m2": 7.45, "asymmetry": 0.22}, "F2": {"Vzz_1e21_V_per_m2": 7.37, "asymmetry": 0.45}}}, "structure": {"cell": {"a": 5.276, "c": 11.105}, "sites": [["Sr", "2a", 0, 0, 0], ["Zn", "2b", 0, 0, 0.5], ["Zn", "2c", 0, 0.5, 0.25], ["Mn", "2d", 0, 0.5, 0.75], ["F", "8g", 0.1612, 0.2614, 0.5934], ["F", "8g", 0.1925, 0.7601, 0.1695]], "relaxed_in": "r²SCAN+U (U = 1.7 eV on Mn)", "starting_structure": "a calculated one from the Alexandria database"}, "ground_state": {"method": "r²SCAN+U", "program": "dft", "energy_above_hull_meV_per_atom": 44, "magnetic_order": "ferromagnetic", "kind_of_order_is_decided_in_this_method": false}, "notes_on_the_results": {"notes": ["By Löwdin's projections, Mn's d orbitals hold 5.15 electrons, and dxy + dx²−y² − (dxz + dyz)/2 − dz² is 0.00, with z along the axis of Vzz. These counts move charge from anions to cations, so they compare only between sites with like neighbours, and to about 0.03 electron. A positive imbalance makes Vzz more positive, but uneven p orbitals, which aren't counted, often outweigh it.", "The remaining notes are on the crystal's structure and ground state.", "The magnetic order is undecided, since the lowest states are too close to rank with confidence.", "The gap depends on the order: in r²SCAN+U and on the same k-points, another state, with opposed spins and no net moment, has a gap that is 0.20 eV wider."]}, "run_times": {"this_property": ["r²SCAN+U single point with electric field gradients (12 atoms, 256 k-points, spin-polarised): 63 s on 4 vCPUs (AMD EPYC).", "r²SCAN+U single point (12 atoms, 256 k-points, spin-polarised): 76 s on 4 vCPUs (AMD EPYC).", "Together these used 9.3 vCPU-minutes."]}}